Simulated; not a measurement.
{"property": "core-level binding energies and their shifts (XPS)", "surface": "bare RuAl(110)", "species": "Si2Cl6 (hexachlorodisilane), adsorbed whole. 4 of its Cl are each bonded to 1 Ru of the surface.", "structure_from": "r²SCAN+rVV10 in our DFT code relaxed it, after a search with a learned potential. It's the lowest structure found in which the adsorbate stays whole, but the search also met a lower product of a reaction. In that functional it lies at -1.52 eV from the clean slab and the free adsorbate.", "series": ["Core levels after adsorption of Si2Cl6 on bare silicides and aluminides, changing the compound"], "slab": "The slab was cut from the bulk crystal, with 4 atomic layers. The lowest 2 are held at the bulk's places. Here its cell has 32 Ru, 32 Al, 2 Si and 6 Cl in all, on 1.00 nm², which makes 1.00 of the added species per nm².", "definition": "A binding energy is the energy that takes one electron out of that atom's core shell, with the other electrons relaxed and the nuclei held, as in the main line of an X-ray photoelectron spectrum (XPS). It counts from the Fermi level. For a shift from a gas, the clean face's work function is added. A shift is this line less the other, so that a positive one is a higher binding energy. Its initial-state part is the change in the depth of the shell's Kohn–Sham level without a hole, and its final-state part is the rest, which is negative where the hole is better screened. Satellites, multiplets and vibrations are left out.", "method": "Plane-wave PAW DFT in VASP 6.6.1, in r²SCAN, RPBE and PBEsol, all on that one structure, with a cutoff of 450 eV, real-space projectors, Gaussian smearing of 0.15 eV, a Γ-centred 3×3 mesh, and the Coulomb kernel cut off across the vacuum. The PAW files are Ru, Al_GW, Si_GW and Cl_GW. Each energy is the difference of two self-consistent total energies, with and without the hole (ΔSCF). The hole is spherical and has no spin, and the rest of the core is frozen. The runs have no spin. The electron goes to the Fermi level. Our own classical correction, for a charge and its mirror image with the calculated dipole, takes out the repulsion of the hole's periodic images. Charges are Bader's, from critic2, and count the hole's own. They're only a rough guide to a shift, since a hole makes its atom's basin swell, and the border between two atoms of one element moves easily. So a species' gain of Bader electrons overstates what the hole draws from the slab, most of all where its atom is bonded to the surface. A bond here is a distance within about 0.4 Å of the sum of two covalent radii.", "scale": "The calculation gives only differences, so each functional is made to match one measured line of each element, which no shift depends on: Si 2p3/2 at 107.1 eV in SiH4 gas (our estimate from the 107.3 eV that Ozaki et al., 2016 give for Si 2p, which we take for the doublet's centre); Cl 2p3/2 at 207.39 eV in HCl gas (as given by Beach, 1985); Ru 3d5/2 at 280 eV from the Fermi level in ruthenium (as given by the X-Ray Data Booklet); Al 2p3/2 at 72.7 eV from the Fermi level in aluminium (as given by Preobrajenski et al., 2021).", "known_errors": "Our lab check was on faces of metals, clean and with atoms or small molecules. r²SCAN missed 19 measured shifts of the substrate's own top atoms by 0.07 eV on average, or 20% of their mean size (RPBE by 0.06 eV and PBEsol by 0.06 eV), and by 0.1 at most, and had the right sign in 15 of the 15 of 0.2 eV or more. It missed 34 binding energies by 0.20 eV on average, or 0.05% (RPBE by 0.26 eV and PBEsol by 0.27 eV), and by 0.7 at most. In a change of those from one species or surface to another it missed by 0.29 eV, or 23% of the changes' mean size. That met our own marks. It had no case like this one, with such a species on this sort of substrate, so these values' errors may be larger. The scale of Ru and Al is set in a metallic crystal, and carries over to other materials less well. On such scales r²SCAN's binding energies of gases were off from measurements by -0.1 to +0.1 eV for Sn, -1.2 to -0.3 eV for Ti, -1.1 to -0.3 eV for Cr, +0.3 to +0.4 eV for Fe and +0.2 to +0.9 eV for Co (at most 0.3%), and no other element was tested. A distance between such a line and another element's has that error too, and shifts between like compounds should be surer. On the molecules by which we chose the PAW files, r²SCAN's shifts differed on average from those of all-electron PySCF, whose whole core relaxes, by 0.18 eV for Si (7%; 6 molecules; 0.11 eV in the final-state part alone), 0.09 eV for Cl (3%; 7 molecules; 0.03 eV in the final-state part alone), 0.34 eV for Ru (5%; 3 molecules; 0.07 eV in the final-state part alone) and 0.15 eV for Al (6%; 6 molecules; 0.09 eV in the final-state part alone). In tests on Al, Cu or Ru, a line moved by 0.02 eV on average and 0.07 at most with the holes twice as far apart, at the same coverage (6 holes, in PBEsol); by 0.01 eV on average and 0.02 at most with a finer k-mesh (6 holes, in PBEsol); by 0.04 eV on average and 0.14 at most with a cutoff of 600 eV and exact projectors (6 holes, in r²SCAN). At the top of a tall species the holes' distance moved one by 0.11 eV. No thicker slab of a metal was tested. No shift of a surface species from a free molecule was checked against measurements, and such a one also has the error of the face's vacuum level. The lines are for this coverage, and include the field of the species in the other cells. In three PBEsol tests outside metals, a quarter of the coverage moved a line by 0.14 to 0.37 eV, or 14 to 27% of the species' change to the vacuum level. A line also depends on its structure: bonds 0.02 Å shorter moved one molecule's Hf 4f by 0.22 eV.", "substrate": {"about": "Its own lines are of a hole in a supercell of 128 atoms of the bulk crystal, at the slab's calculated lattice. The scales' crystals have lattices of their own, so even a pure metal's line can differ a little from the one that sets its scale.", "binding_energy_eV": {"Ru 3d5/2": {"r²SCAN": 278.67, "RPBE": 278.71, "PBEsol": 278.68}, "Al 2p3/2": {"r²SCAN": 71.62, "RPBE": 71.71, "PBEsol": 71.67}}, "clean_face's_work_function_eV": {"r²SCAN": 4.75, "RPBE": 4.58, "PBEsol": 4.8}, "work_function_with_the_species_in_r²SCAN_eV": 3.92}, "lines": [{"line": "Si 2p3/2", "atom": "Si1", "which_is": "Si in Si2Cl6, bonded to 3 Cl and Si", "atoms_like_it_with_itself": 2, "bond_lengths_ang": {"Cl": [2.04, 2.06, 2.06], "Si": [2.37]}, "height_over_the_clean_face's_outermost_heavy_atom_ang": 3.5, "binding_energy_eV": {"r²SCAN": 102.75, "RPBE": 102.51, "PBEsol": 102.52}, "shifts": [{"from": "free Si2Cl6's Si bonded to 3 Cl and Si", "eV": {"r²SCAN": -1.69, "RPBE": -1.86, "PBEsol": -1.74}, "initial-state_part_in_r²SCAN_eV": 1.02, "final-state_part_in_r²SCAN_eV": -2.71}], "in_r²SCAN": {"bader_charge_without_and_with_the_hole_e": [2.11, 1.05], "species'_gain_of_bader_electrons_with_the_hole": 0.95, "correction_for_the_hole's_images_already_included_eV": 0.0}}, {"line": "Cl 2p3/2", "atom": "Cl2", "which_is": "Cl in Si2Cl6, bonded to Si, and to Ru of the surface", "atoms_like_it_with_itself": 4, "bond_lengths_ang": {"Si": [2.06], "surface Ru": [2.56]}, "height_over_the_clean_face's_outermost_heavy_atom_ang": 2.6, "binding_energy_eV": {"r²SCAN": 200.61, "RPBE": 200.49, "PBEsol": 200.48}, "shifts": [{"from": "free Si2Cl6's Cl bonded to Si", "eV": {"r²SCAN": -1.11, "RPBE": -1.26, "PBEsol": -1.14}, "initial-state_part_in_r²SCAN_eV": 1.39, "final-state_part_in_r²SCAN_eV": -2.5}], "in_r²SCAN": {"bader_charge_without_and_with_the_hole_e": [-0.74, -0.17], "species'_gain_of_bader_electrons_with_the_hole": 0.66, "correction_for_the_hole's_images_already_included_eV": -0.01}}, {"line": "Cl 2p3/2", "atom": "Cl3", "which_is": "Cl in Si2Cl6, bonded to Si", "atoms_like_it_with_itself": 2, "bond_lengths_ang": {"Si": [2.04]}, "height_over_the_clean_face's_outermost_heavy_atom_ang": 5.4, "doubt": "The hole draws much of an electron from the slab, although it lies over 4 Å above the surface. That state may be weak in a spectrum, whose main line would then lie higher.", "binding_energy_eV": {"r²SCAN": 200.59, "RPBE": 200.42, "PBEsol": 200.4}, "shifts": [{"from": "free Si2Cl6's Cl bonded to Si", "eV": {"r²SCAN": -1.12, "RPBE": -1.33, "PBEsol": -1.23}, "initial-state_part_in_r²SCAN_eV": 0.85, "final-state_part_in_r²SCAN_eV": -1.97}], "in_r²SCAN": {"bader_charge_without_and_with_the_hole_e": [-0.73, -0.1], "species'_gain_of_bader_electrons_with_the_hole": 0.85, "correction_for_the_hole's_images_already_included_eV": -0.09}}, {"line": "Ru 3d5/2", "atom": "Ru4", "which_is": "surface Ru bonded to 6 Al and 4 Ru, and to Cl of the species", "atoms_like_it_with_itself": 4, "bond_lengths_ang": {"Al": [2.57, 2.58, 2.58, 2.59, 2.61, 2.63], "Ru": [2.97, 3.03, 3.04, 3.04], "species Cl": [2.56]}, "height_over_the_clean_face's_outermost_heavy_atom_ang": 0.1, "binding_energy_eV": {"r²SCAN": 278.69, "RPBE": 278.72, "PBEsol": 278.72}, "shifts": [{"from": "the substrate's own line", "eV": {"r²SCAN": 0.02, "RPBE": 0.01, "PBEsol": 0.03}, "initial-state_part_in_r²SCAN_eV": 0.12, "final-state_part_in_r²SCAN_eV": -0.1}], "in_r²SCAN": {"bader_charge_without_and_with_the_hole_e": [-1.66, -1.49], "correction_for_the_hole's_images_already_included_eV": 0.0}}], "agreement_of_the_functionals": {"shifts_whose_sign_they_agree_on": 3, "shifts_whose_sign_they_disagree_on": 0, "other_shifts_within_0.1_eV_of_zero_in_one_or_more": 1, "their_mean_span": "0.14 eV, or 14% of the shifts' mean size"}, "clean_face's_top_atoms'_binding_energies_in_r²SCAN_eV": ["Ru bonded to 6 Al and 4 Ru, 0.0 Å deep: 278.53", "Ru bonded to 8 Al and 6 Ru, 2.1 Å deep: 278.81"], "structure": {"about": "In Å, with z along the outward normal. The atoms with lines are numbered, and the rest of the species and the slab's nearest atoms follow.", "cell_ang": [[11.907, 0.0, 0.0], [-5.954, 8.42, 0.0], [0.0, 0.0, 22.0]], "atoms": ["Si1 0.00 0.00 0.00", "Cl2 1.70 3.17 -0.86", "Cl3 0.00 2.97 1.95", "Ru4 1.53 3.28 -3.41", "Si 0.00 2.37 0.00", "Cl 0.00 -0.61 1.95", "Cl -1.70 -0.80 -0.86", "Cl 1.69 -0.81 -0.87", "Cl -1.69 3.17 -0.87", "Ru 1.52 -0.91 -3.42", "Ru -1.52 3.28 -3.42", "Ru -1.52 -0.91 -3.41", "Al 2.98 5.39 -3.54", "Al 3.02 1.18 -3.56", "Al 0.01 5.36 -3.53", "Al 0.00 1.18 -3.58", "Al 2.97 3.29 -5.59", "Al 0.00 3.28 -5.55", "Ru 4.49 3.29 -3.52", "Ru 1.50 1.18 -5.60", "Ru 1.49 5.38 -5.60"]}, "run_times": ["the ground state of a slab in VASP, in PBEsol and then RPBE and then r²SCAN (72 atoms): 723 s on 16 vCPUs (AMD EPYC).", "a core hole of a slab in VASP, in PBEsol and then RPBE and then r²SCAN, 4 runs (72 atoms): 1,068 to 1,452 s each on 16 vCPUs (AMD EPYC, Intel Xeon)."]}